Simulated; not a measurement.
{"formula": "TiCo", "space_group": "Pm-3m", "property": "magnetic ordering temperature, exchange couplings and magnons", "method": {"name": "r²SCAN linear response, with a classical Monte Carlo", "program": "The DFT code and UppASD 6.0.2"}, "notes": ["The spins are turned slightly, with all the electrons free to relax, and the energy is mapped on E = −Σ J e·e over pairs of unit vectors, so a positive J favours parallel spins.", "The Curie–Weiss temperature is much rougher than an ordering temperature, and can have the wrong sign where couplings compete.", "A coupling's neighbours are the number of such pairs that an atom of its first site has, on average.", "The remaining notes are on the crystal's structure and ground state.", "r²SCAN can give a metal moments that are too large, or that the real one lacks, and can choose the wrong order."], "caution": "Some of these results are doubtful; see the notes after them.", "values": {"curie_temperature_K": 613, "mean_field_temperature_K": 766, "curie_weiss_temperature_K": 766, "model_keeps_the_order": true, "magnon_bandwidth_meV": 704, "spin_wave_stiffness_meV_Å2": 1030, "exchange_stiffness_pJ_per_m": 14, "mean_spins_with_what_they_induce_μB": {"Co": 0.89}, "chief_couplings": [{"pair": "Co–Co", "distance_Å": 2.99, "neighbours": 6, "J_meV": 26.5}, {"pair": "Co–Co", "distance_Å": 4.23, "neighbours": 12, "J_meV": 1.2}, {"pair": "Co–Co", "distance_Å": 5.18, "neighbours": 8, "J_meV": 0.39}, {"pair": "Co–Co", "distance_Å": 5.98, "neighbours": 6, "J_meV": 3.7}, {"pair": "Co–Co", "distance_Å": 6.68, "neighbours": 24, "J_meV": -0.27}]}, "measured": ["Measured: Curie-Weiss temperature -440 K."], "structure": {"cell": {"a": 2.988}, "sites": [["Ti", "1a", 0, 0, 0], ["Co", "1b", 0.5, 0.5, 0.5]], "relaxed_in": "r²SCAN", "starting_structure": "a calculated one from the Open Quantum Materials Database"}, "ground_state": {"method": "r²SCAN", "program": "dft", "energy_above_hull_meV_per_atom": 0, "magnetic_order": "ferromagnetic"}, "notes_on_the_results": {"notes": ["In this calculation it is a metal. The moment on Ti (0.38 μB) counts as induced, and not as a spin. Induced moments are by Hirshfeld's partitioning.", "All of one atom's couplings add up to: Co +198 meV. The model fades them out between 12 and 24 Å, and each sum is of the faded ones, though the chief couplings are given whole.", "In the model this order is stable against every small turn, so no spiral, canting or other order lies lower.", "Moments this small change their size as they turn, which the model leaves out, so the temperatures may be wrong by a factor of two or more.", "The magnons are from linear spin-wave theory without anisotropy. The higher magnons would be broadened by the electrons' spin flips. The model holds these small moments at a fixed size, so its magnons may be far off.", "The response is on a k-mesh of 1,728 points, with a smearing of 0.1 eV.", "A metal's distant couplings converge slowly. In our test on 142 metals of up to 16 atoms, by the force theorem, a k-mesh 1.5 times as fine, with the couplings faded out by 36 Å, changed the mean-field temperature by a median 1%. It changed those stiffnesses and magnon speeds that we would give as values by a median 3%, and one in ten by over 14%, and it reversed the order's stability against small turns in 9 of the metals.", "The remaining notes are on the crystal's structure and ground state.", "The crystal's relaxation began in space group Pmma with 4 atoms in the primitive cell, and ended within 0.03 Å of the higher symmetry of space group Pm-3m."]}, "run_times": {"this_property": ["r²SCAN single point (4 atoms, 300 k-points, spin-polarised, light settings): 7 s on 4 vCPUs (Intel Xeon).", "r²SCAN single point with exchange couplings (4 atoms, 1,728 k-points, spin-polarised): 8.2 min on 4 vCPUs (Intel Xeon).", "UppASD, classical Heisenberg Monte Carlo temperature scan with the model's ground state and spin waves (2 spins and 2,108 couplings per cell, supercells of some thousands of spins): 6.9 min on 4 vCPUs (Intel Xeon).", "Together these used 61 vCPU-minutes."]}}